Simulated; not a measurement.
{"formula": "Ca5Ir3O12", "space_group": "P-62m", "property": "dilute substitutional solute", "of": {"solute": "Pt"}, "method": {"name": "r²SCAN supercell, relaxed in a fixed cell and corrected for its strain", "program": "dft", "known_error": "In pure non-magnetic metals, plain r²SCAN missed 22 measured heats of solution by 0.13 eV on average and up to 0.5, 32 changes of volume by 0.6 Å³ and up to 3.8, with transition metals' the worst, and 18 bindings with a vacancy by 0.07 eV and up to 0.2, and all three heats at saturation were 0.3 to 0.7 eV too high; no compound was checked; no magnet was checked in this functional."}, "notes": ["An element's sites are numbered in the order in which the structure lists them.", "The values leave out spin–orbit coupling.", "The remaining notes are on the crystal's structure and ground state.", "Without a U, r²SCAN can turn an insulating oxide or halide with moments into a metal.", "The magnetic orders were compared without spin–orbit coupling, which is strong on Ir, and can change which is lowest.", "r²SCAN can give a metal moments that are too large, or that the real one lacks, and can choose the wrong order."], "caution": "The crystal's structure or ground state is in some doubt; see the notes after the results.", "structure": {"cell": {"a": 9.393, "c": 3.205}, "sites": [["Ca", "2c", "1/3", "2/3", 0], ["Ca", "3f", 0.285, 0, 0], ["Ir", "3g", 0.6683, 0, 0.5], ["O", "3f", 0.5381, 0, 0], ["O", "3f", 0.8018, 0, 0], ["O", "6k", 0.2058, 0.4452, 0.5]], "relaxed_in": "r²SCAN", "starting_structure": "a calculated one from the Open Quantum Materials Database"}, "values": {"replaces": "Ir", "heat_of_solution_from_its_element_eV": -0.66, "chemical_potential_of_the_replaced_atom_for_that_heat_from_its_element_eV": -1.1, "heat_of_solution_at_saturation_eV": -0.27, "change_of_volume_Å3_per_solute_atom": 0.6}, "ground_state": {"method": "r²SCAN", "program": "dft", "energy_above_hull_meV_per_atom": 0, "magnetic_order": "ferrimagnetic", "kind_of_order_is_decided_in_this_method": false}, "notes_on_the_results": {"notes": ["One atom of Pt took the place of one of Ir or Ca or O in a ferrimagnetic supercell of 60 atoms that repeats every 9.4 Å, and the atoms were relaxed in the fixed cell. Each of 12 unlike sites was calculated.", "Its heat of solution on Ir is −0.66 eV, counted from fcc Pt (space group Fm-3m), so dissolving it gives off heat. That is for the growth of the host that favours the solute most, with a chemical potential, counted from the element at 0 K, of −1.10 eV for Ir, in equilibrium with O₂ gas at 1000 K and 1 bar and solid CaO from the Materials Project. The heat would be −0.65 eV on Ir, 1.65 eV on Ca2, 1.66 eV on Ca2, 2.01 eV on Ca1, 2.84 eV on O2, 2.86 eV on O2, 3.96 eV on O1, 3.97 eV on O1, 5.26 eV on O3, 5.30 eV on O3 and 5.31 eV on O3, in the growth that favours each. So those differences needn't be site preferences. The Pt prefers the site of Ir to that of Ca2 by 2.58 eV where the host is grown poorest in Ir, the site of Ir to that of Ca2 by 1.86 eV where it is poorest in Ca, and the site of Ir to that of Ca2 by 1.95 eV where it is poorest in O. At saturation the heat on Ir is −0.27 eV, with chemical potentials, counted from the elements at 0 K, of −0.25 eV for Pt and −0.96 eV for Ir, in equilibrium with O₂ gas at 1000 K and 1 bar, solid CaPtO₃ from the Materials Project and solid Ca₂PtO₄ from OQMD. That heat depends on how stable solid Ca₂PtO₄ really is, for which only a predicted structure was used. With little or no cost even then, it may dissolve far beyond the dilute limit, or form a compound that isn't listed.", "With the Pt on Ir, relaxing moves the nearest atoms: 6 O by 0.04 Å outwards on average. The Pt stays on the site, and as nearest neighbours has 6 O at 2.04 Å. By the cell's stress and the host's bulk modulus, each atom of Pt would swell the crystal by 0.6 Å³, or 5% of a mean atom's volume. The Pt has next to no moment. It changes the crystal's net moment by −1.22 μB.", "On Ir the Pt would change the volume by +0.7 Å³, has next to no moment, and has 6 O at 2.04 Å. On Ca2 it would change the volume by −2.2 Å³, has a moment of 0.50 μB along the host's, and has 7 O at 2.11 to 2.75 Å. On Ca2 it would change the volume by −2.2 Å³, has a moment of 0.50 μB against the host's, and has 7 O at 2.11 to 2.74 Å. On Ca1 it would change the volume by +0.5 Å³, ends 0.66 Å off the site, has a moment of 0.43 μB along the host's, and has 5 O at 2.08 to 2.25 Å. On O2 it would change the volume by +4.7 Å³, ends 0.91 Å off the site, has a moment of 0.27 μB along the host's, and has 2 O at 2.38 Å, 2 Ir at 2.58 Å and 2 Ca at 2.67 Å.", "No site between the atoms was calculated. Each cell was relaxed again after the Pt had been pushed 0.3 Å off its place, so that no symmetry could hold it. That lowered the cell's energy by 0.06 eV for the lone Pt on O1, and the results above are for that form. A lower form may still have been missed. Zero-point motion and the entropy of vibrations are left out.", "The remaining notes are on the crystal's structure and ground state.", "The magnetic order is undecided, since the lowest states are too close to rank with confidence.", "Spin–orbit coupling takes the ground state's density of states at the Fermi level from 0.15 to 0.20 per eV per atom."]}, "run_times": {"this_property": ["Choice of a supercell: 2 s on 16 vCPUs (Intel Xeon).", "r²SCAN single point, 42 runs (spin-polarised): from 27 s (60 atoms, 3×3×3 k-mesh) to 11 min (60 atoms, 6×6×6 k-mesh) on 16 vCPUs, summing to 1.9 h.", "r²SCAN relaxation in a fixed cell, 37 runs (60 atoms, 3×3×3 k-mesh, spin-polarised): from 47 s (5 steps) to 2.9 min (12 steps) on 16 vCPUs (AMD EPYC), summing to 66 min.", "Together these used 47 vCPU-hours.", "Its runs, timed or not, include those on the perfect crystal, but not any shared ones behind its elements' energies and its competing phases."]}}